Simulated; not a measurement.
{"formula": "Ca2Pd3PtSi4", "space_group": "P-4m2", "property": "plasma frequency and Fermi velocity", "method": {"name": "r²SCAN", "program": "The DFT code and BoltzTraP2 26.3.1", "known_error": "In our tests on 28 metals, its plasma frequencies missed the measured ones by 13% in the median and were mostly too high, most of all in the magnets Fe and FeSn, at 1.7 and 2.6 times the measured."}, "notes": ["BoltzTraP2 interpolated the bands from 720 irreducible k-points. The sums over the Fermi surface are at 300 K, without spin–orbit coupling. The plasma frequency is Drude's, unscreened. All electrons are taken to have one mean free path λ, which isn't calculated. Correlations that make electrons heavier are left out."], "structure": {"cell": {"a": 4.155, "c": 10.085}, "sites": [["Ca", "2g", 0, 0.5, 0.2537], ["Pd", "1a", 0, 0, 0], ["Pd", "2g", 0, 0.5, 0.6291], ["Pt", "1b", 0.5, 0.5, 0], ["Si", "1c", 0.5, 0.5, 0.5], ["Si", "1d", 0, 0, 0.5], ["Si", "2g", 0, 0.5, 0.8713]], "relaxed_in": "r²SCAN", "starting_structure": "a calculated one from the Alexandria database"}, "values": {"plasma_frequency_eV": 5.2, "rms_fermi_velocity_1e5_m_per_s": 6.65, "resistivity_times_mean_free_path_1e-16_ohm_m2": 12.5, "lowest_plasma_frequency_eV": 3.64, "highest_plasma_frequency_eV": 5.83, "resistivity_times_mean_free_path_along_best_axis_1e-16_ohm_m2": 9.66, "resistivity_times_mean_free_path_along_worst_axis_1e-16_ohm_m2": 30.4}, "ground_state": {"method": "r²SCAN", "program": "dft", "energy_above_hull_meV_per_atom": 53, "magnetic_order": "none"}, "notes_on_the_results": {"notes": ["The plasma frequency is 5.83 eV in the ab plane and 3.64 along c, with a root mean square of 5.20. On their own k-mesh, these sums have 0.41 states per eV and atom at the Fermi level.", "The resistivity times λ is 9.66 × 10⁻¹⁶ Ω m² in the ab plane and 30.4 along c, with a harmonic mean of 12.5."]}, "run_times": {"this_property": ["r²SCAN single point with band energies (10 atoms, 256 k-points, bands at 56 k-points): 25 s on 4 vCPUs (AMD EPYC).", "r²SCAN single point with band energies, 6 runs (10 atoms, 256 k-points): from 12 s (bands at 320 k-points) to 22 s (bands at 720 k-points) on 16 vCPUs (AMD EPYC), summing to 1.7 min.", "BoltzTraP2, band interpolation and Boltzmann transport, 4 runs (10 atoms, 7 bands): from 6 s (56 irreducible k-points) to 13 s (720 irreducible k-points) on 4 vCPUs (AMD EPYC), summing to 38 s.", "Together these used 32 vCPU-minutes."]}}